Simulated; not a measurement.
{"formula": "CaCuP2O7", "space_group": "P2_1/c", "property": "permittivity and refractive index", "units": {}, "notes": ["The starting structure is a measured one from the Crystallography Open Database, with 44 atoms in the primitive cell.", "The ground states with a U are in r²SCAN+U (U = 3 eV on Cu).", "Each ground state has the lowest of a few collinear magnetic orders, which needn't be the real crystal's.", "A method without structure_from relaxed the crystal itself. Its time sums all of its runs on this crystal, with any search of magnetic orders. A method with structure_from starts from that ground state, whose runs its time leaves out, and so does one with relaxed_again_from, which then relaxes the crystal by its own method. Runs on elements and free atoms, which many crystals share, are mostly left out too. Machines differ, so like runs' times can differ severalfold. K-points are counted before symmetry."], "calculated": {"the local density approximation": [{"method": "LDA", "program": "dft", "structure_from": "LDA", "calculation": "the dielectric response", "magnetic_order_of_its_ground_state": "antiferromagnetic", "qualified_as": {"refractive index": "of the electrons alone, at long wavelengths", "birefringence": "of the electrons alone, at long wavelengths; in size"}, "caution": "Some of these results are doubtful; see the notes after them.", "values": {"static permittivity": 8.57, "electronic permittivity": 3.8, "refractive index": 1.95, "birefringence": 0.219}, "details": {"static permittivity": "a mean over directions, with 7.78 along a, 9.19 across it in the plane of a and b, and 8.73 normal to that of the calculated P2_1/c cell", "electronic permittivity": "a mean over directions, with 3.43 along a, 4.1 across it in the plane of a and b, and 3.87 normal to that of the calculated P2_1/c cell", "refractive index": "a mean over directions, with 1.85 along a, 2.02 across it in the plane of a and b, and 1.97 normal to that of the calculated P2_1/c cell"}, "vCPU_hours": 99, "longest_run": "LDA DFPT Γ-point phonons, permittivity and Born charges with their ground state (44 atoms, 105 k-points, 192-point k-mesh for the field's response in a reduced basis, spin-polarised): 3.1 h on 32 vCPUs (AMD EPYC)", "notes_on_the_results": {"notes": ["In LDA, whose gaps are usually too narrow, the least direct gap is only 0.78 eV, so the index and the figures that follow from it may be too large."]}}], "GGAs": [{"method": "BLYP", "program": "dft", "structure_from": "BLYP", "calculation": "the dielectric response", "magnetic_order_of_its_ground_state": "antiferromagnetic", "qualified_as": {"refractive index": "of the electrons alone, at long wavelengths", "birefringence": "of the electrons alone, at long wavelengths; in size"}, "caution": "Some of these results are doubtful; see the notes after them.", "values": {"static permittivity": 9.31, "electronic permittivity": 3.52, "refractive index": 1.88, "birefringence": 0.207}, "details": {"static permittivity": "a mean over directions, with 8.46 along a, 9.73 across it in the plane of a and b, and 9.74 normal to that of the calculated P2_1/c cell", "electronic permittivity": "a mean over directions, with 3.21 along a, 3.78 across it in the plane of a and b, and 3.58 normal to that of the calculated P2_1/c cell", "refractive index": "a mean over directions, with 1.79 along a, 1.95 across it in the plane of a and b, and 1.89 normal to that of the calculated P2_1/c cell"}, "vCPU_hours": 29, "longest_run": "BLYP DFPT Γ-point phonons, permittivity and Born charges with their ground state (44 atoms, 40 k-points, 160-point k-mesh for the field's response in a reduced basis, spin-polarised): 55 min on 32 vCPUs (AMD EPYC)", "notes_on_the_results": {"notes": ["In BLYP, whose gaps are usually too narrow, the least direct gap is only 0.87 eV, so the index and the figures that follow from it may be too large."]}}, {"method": "PBE", "program": "dft", "structure_from": "PBE", "calculation": "the dielectric response", "magnetic_order_of_its_ground_state": "antiferromagnetic", "qualified_as": {"refractive index": "of the electrons alone, at long wavelengths", "birefringence": "of the electrons alone, at long wavelengths; in size"}, "caution": "Some of these results are doubtful; see the notes after them.", "values": {"static permittivity": 9.25, "electronic permittivity": 3.55, "refractive index": 1.88, "birefringence": 0.198}, "details": {"static permittivity": "a mean over directions, with 8.49 along a, 9.63 across it in the plane of a and b, and 9.63 normal to that of the calculated P2_1/c cell", "electronic permittivity": "a mean over directions, with 3.24 along a, 3.81 across it in the plane of a and b, and 3.6 normal to that of the calculated P2_1/c cell", "refractive index": "a mean over directions, with 1.8 along a, 1.95 across it in the plane of a and b, and 1.9 normal to that of the calculated P2_1/c cell"}, "vCPU_hours": 34, "longest_run": "PBE DFPT Γ-point phonons, permittivity and Born charges with their ground state (44 atoms, 40 k-points, 160-point k-mesh for the field's response in a reduced basis, spin-polarised): 63 min on 32 vCPUs (AMD EPYC)", "notes_on_the_results": {"notes": ["In PBE, whose gaps are usually too narrow, the least direct gap is only 0.89 eV, so the index and the figures that follow from it may be too large."]}}, {"method": "PBEsol", "program": "dft", "structure_from": "PBEsol", "calculation": "the dielectric response", "magnetic_order_of_its_ground_state": "antiferromagnetic", "qualified_as": {"refractive index": "of the electrons alone, at long wavelengths", "birefringence": "of the electrons alone, at long wavelengths; in size"}, "caution": "Some of these results are doubtful; see the notes after them.", "values": {"static permittivity": 8.89, "electronic permittivity": 3.64, "refractive index": 1.91, "birefringence": 0.195}, "details": {"static permittivity": "a mean over directions, with 8.15 along a, 9.36 across it in the plane of a and b, and 9.18 normal to that of the calculated P2_1/c cell", "electronic permittivity": "a mean over directions, with 3.33 along a, 3.9 across it in the plane of a and b, and 3.69 normal to that of the calculated P2_1/c cell", "refractive index": "a mean over directions, with 1.82 along a, 1.97 across it in the plane of a and b, and 1.92 normal to that of the calculated P2_1/c cell"}, "vCPU_hours": 36, "longest_run": "PBEsol DFPT Γ-point phonons, permittivity and Born charges with their ground state (44 atoms, 48 k-points, 192-point k-mesh for the field's response in a reduced basis, spin-polarised): 67 min on 32 vCPUs (AMD EPYC)", "notes_on_the_results": {"notes": ["In PBEsol, whose gaps are usually too narrow, the least direct gap is only 0.86 eV, so the index and the figures that follow from it may be too large."]}}, {"method": "revPBE", "program": "dft", "structure_from": "revPBE", "calculation": "the dielectric response", "magnetic_order_of_its_ground_state": "antiferromagnetic", "qualified_as": {"refractive index": "of the electrons alone, at long wavelengths", "birefringence": "of the electrons alone, at long wavelengths; in size"}, "caution": "Some of these results are doubtful; see the notes after them.", "values": {"static permittivity": 9.69, "electronic permittivity": 3.49, "refractive index": 1.87, "birefringence": 0.204}, "details": {"static permittivity": "a mean over directions, with 8.98 along a, 10.1 across it in the plane of a and b, and 10 normal to that of the calculated P2_1/c cell", "electronic permittivity": "a mean over directions, with 3.18 along a, 3.75 across it in the plane of a and b, and 3.54 normal to that of the calculated P2_1/c cell", "refractive index": "a mean over directions, with 1.78 along a, 1.94 across it in the plane of a and b, and 1.88 normal to that of the calculated P2_1/c cell"}, "vCPU_hours": 36, "longest_run": "revPBE DFPT Γ-point phonons, permittivity and Born charges with their ground state (44 atoms, 40 k-points, 160-point k-mesh for the field's response in a reduced basis, spin-polarised): 67 min on 32 vCPUs (AMD EPYC)", "notes_on_the_results": {"notes": ["In revPBE, whose gaps are usually too narrow, the least direct gap is only 0.91 eV, so the index and the figures that follow from it may be too large."]}}, {"method": "RPBE", "program": "dft", "structure_from": "RPBE", "calculation": "the dielectric response", "magnetic_order_of_its_ground_state": "antiferromagnetic", "qualified_as": {"refractive index": "of the electrons alone, at long wavelengths", "birefringence": "of the electrons alone, at long wavelengths; in size"}, "caution": "Some of these results are doubtful; see the notes after them.", "values": {"static permittivity": 9.83, "electronic permittivity": 3.48, "refractive index": 1.87, "birefringence": 0.208}, "details": {"static permittivity": "a mean over directions, with 9.12 along a, 10.3 across it in the plane of a and b, and 10.1 normal to that of the calculated P2_1/c cell", "electronic permittivity": "a mean over directions, with 3.17 along a, 3.75 across it in the plane of a and b, and 3.54 normal to that of the calculated P2_1/c cell", "refractive index": "a mean over directions, with 1.78 along a, 1.94 across it in the plane of a and b, and 1.88 normal to that of the calculated P2_1/c cell"}, "vCPU_hours": 33, "longest_run": "RPBE DFPT Γ-point phonons, permittivity and Born charges with their ground state (44 atoms, 40 k-points, 160-point k-mesh for the field's response in a reduced basis, spin-polarised): 62 min on 32 vCPUs (AMD EPYC)", "notes_on_the_results": {"notes": ["In RPBE, whose gaps are usually too narrow, the least direct gap is only 0.91 eV, so the index and the figures that follow from it may be too large."]}}], "GGAs with dispersion forces": [{"method": "PBE+D3", "program": "dft", "structure_from": "PBE+D3", "calculation": "the dielectric response", "magnetic_order_of_its_ground_state": "antiferromagnetic", "qualified_as": {"refractive index": "of the electrons alone, at long wavelengths", "birefringence": "of the electrons alone, at long wavelengths; in size"}, "caution": "Some of these results are doubtful; see the notes after them.", "values": {"static permittivity": 8.83, "electronic permittivity": 3.59, "refractive index": 1.89, "birefringence": 0.198}, "details": {"static permittivity": "a mean over directions, with 8.11 along a, 9.42 across it in the plane of a and b, and 8.96 normal to that of the calculated P2_1/c cell", "electronic permittivity": "a mean over directions, with 3.27 along a, 3.85 across it in the plane of a and b, and 3.64 normal to that of the calculated P2_1/c cell", "refractive index": "a mean over directions, with 1.81 along a, 1.96 across it in the plane of a and b, and 1.91 normal to that of the calculated P2_1/c cell"}, "vCPU_hours": 54, "longest_run": "PBE+D3 DFPT Γ-point phonons, permittivity and Born charges with their ground state (44 atoms, 48 k-points, 192-point k-mesh for the field's response in a reduced basis, spin-polarised): 1.7 h on 32 vCPUs (AMD EPYC)", "notes_on_the_results": {"notes": ["In PBE+D3, whose gaps are usually too narrow, the least direct gap is only 0.89 eV, so the index and the figures that follow from it may be too large."]}}, {"method": "revPBE+D3", "program": "dft", "structure_from": "revPBE+D3", "calculation": "the dielectric response", "magnetic_order_of_its_ground_state": "antiferromagnetic", "qualified_as": {"refractive index": "of the electrons alone, at long wavelengths", "birefringence": "of the electrons alone, at long wavelengths; in size"}, "caution": "Some of these results are doubtful; see the notes after them.", "values": {"static permittivity": 8.86, "electronic permittivity": 3.57, "refractive index": 1.89, "birefringence": 0.202}, "details": {"static permittivity": "a mean over directions, with 8.13 along a, 9.55 across it in the plane of a and b, and 8.89 normal to that of the calculated P2_1/c cell", "electronic permittivity": "a mean over directions, with 3.24 along a, 3.85 across it in the plane of a and b, and 3.62 normal to that of the calculated P2_1/c cell", "refractive index": "a mean over directions, with 1.8 along a, 1.96 across it in the plane of a and b, and 1.9 normal to that of the calculated P2_1/c cell"}, "vCPU_hours": 52, "longest_run": "revPBE+D3 DFPT Γ-point phonons, permittivity and Born charges with their ground state (44 atoms, 48 k-points, 192-point k-mesh for the field's response in a reduced basis, spin-polarised): 97 min on 32 vCPUs (Intel Xeon)", "notes_on_the_results": {"notes": ["In revPBE+D3, whose gaps are usually too narrow, the least direct gap is only 0.91 eV, so the index and the figures that follow from it may be too large."]}}], "meta-GGAs": [{"method": "r²SCAN+D3, with HSE06's ε∞", "program": "dft", "structure_from": "r²SCAN+D3", "calculation": "the dielectric response", "magnetic_order_of_its_ground_state": "antiferromagnetic", "values": {"static permittivity": 7.53}, "details": {"static permittivity": "a mean over directions, with 7.16 along a, 7.83 across it in the plane of a and b, and 7.61 normal to that of the calculated P2_1/c cell"}, "vCPU_hours": 164, "longest_run": "r²SCAN+D3 finite-difference Γ-point phonons with their ground state (44 atoms, 30 k-points, spin-polarised): 1.8 h on 16 vCPUs (AMD EPYC)", "time_is_shared_with": ["HSE06"]}, {"method": "r²SCAN+D4, with HSE06's ε∞", "program": "dft", "structure_from": "r²SCAN+D4", "calculation": "the dielectric response", "magnetic_order_of_its_ground_state": "antiferromagnetic", "values": {"static permittivity": 7.55}, "details": {"static permittivity": "a mean over directions, with 7.18 along a, 7.83 across it in the plane of a and b, and 7.65 normal to that of the calculated P2_1/c cell"}, "vCPU_hours": 153, "longest_run": "r²SCAN+D4 finite-difference Γ-point phonons with their ground state (44 atoms, 30 k-points, spin-polarised): 95 min on 16 vCPUs (AMD EPYC)", "time_is_shared_with": ["HSE06"]}, {"method": "r²SCAN+rVV10, with HSE06's ε∞", "program": "dft", "structure_from": "r²SCAN+rVV10", "calculation": "the dielectric response", "magnetic_order_of_its_ground_state": "antiferromagnetic", "values": {"static permittivity": 7.52}, "details": {"static permittivity": "a mean over directions, with 7.14 along a, 7.84 across it in the plane of a and b, and 7.58 normal to that of the calculated P2_1/c cell"}, "vCPU_hours": 262, "longest_run": "r²SCAN+rVV10 finite-difference Γ-point phonons with their ground state (44 atoms, 30 k-points, spin-polarised): 7.9 h on 16 vCPUs (Intel Xeon)", "time_is_shared_with": ["HSE06"]}, {"method": "r²SCAN, with HSE06's ε∞", "program": "dft", "structure_from": "r²SCAN", "calculation": "the dielectric response", "magnetic_order_of_its_ground_state": "antiferromagnetic", "values": {"static permittivity": 7.65}, "details": {"static permittivity": "a mean over directions, with 7.26 along a, 7.88 across it in the plane of a and b, and 7.82 normal to that of the calculated P2_1/c cell"}, "vCPU_hours": 167, "longest_run": "r²SCAN finite-difference Γ-point phonons with their ground state (44 atoms, 30 k-points, spin-polarised): 1.9 h on 16 vCPUs (AMD EPYC)", "time_is_shared_with": ["HSE06"]}], "functionals with a Hubbard U": [{"method": "r²SCAN+U, with HSE06's ε∞", "program": "dft", "structure_from": "r²SCAN+U", "calculation": "the dielectric response", "magnetic_order_of_its_ground_state": "antiferromagnetic, undecided", "values": {"static permittivity": 7.63}, "details": {"static permittivity": "a mean over directions, with 7.23 along a, 7.81 across it in the plane of a and b, and 7.85 normal to that of the calculated P2_1/c cell"}, "vCPU_hours": 215, "longest_run": "r²SCAN+U finite-difference Γ-point phonons with their ground state (44 atoms, 30 k-points, spin-polarised): 2.7 h on 16 vCPUs (AMD EPYC)", "time_is_shared_with": ["HSE06"]}], "hybrid functionals": [{"method": "B3LYP", "program": "dft", "structure_from": "B3LYP", "calculation": "the dielectric response", "magnetic_order_of_its_ground_state": "antiferromagnetic, undecided", "qualified_as": {"refractive index": "of the electrons alone, at long wavelengths", "birefringence": "of the electrons alone, at long wavelengths; in size"}, "values": {"static permittivity": 7.92, "electronic permittivity": 2.81, "refractive index": 1.68, "birefringence": 0.074}, "details": {"static permittivity": "a mean over directions, with 7.46 along a, 7.95 across it in the plane of a and b, and 8.34 normal to that of the calculated P2_1/c cell", "electronic permittivity": "a mean over directions, with 2.7 along a, 2.9 across it in the plane of a and b, and 2.84 normal to that of the calculated P2_1/c cell", "refractive index": "a mean over directions, with 1.64 along a, 1.7 across it in the plane of a and b, and 1.69 normal to that of the calculated P2_1/c cell"}, "vCPU_hours": 217, "longest_run": "B3LYP DFPT Γ-point phonons with their ground state (44 atoms, 6 k-points, spin-polarised): 6.1 h on 32 vCPUs (Intel Xeon)"}, {"method": "HSE06", "program": "dft", "structure_from": "r²SCAN", "calculation": "the dielectric response", "magnetic_order_of_its_ground_state": "antiferromagnetic", "qualified_as": {"electronic permittivity": "on the structure from r²SCAN", "refractive index": "on the structure from r²SCAN, of the electrons alone, at long wavelengths", "birefringence": "on the structure from r²SCAN, of the electrons alone, at long wavelengths; in size"}, "values": {"electronic permittivity": 2.83, "refractive index": 1.68, "birefringence": 0.0587}, "details": {"electronic permittivity": "a mean over directions, with 2.74 along a, 2.9 across it in the plane of a and b, and 2.85 normal to that of the calculated P2_1/c cell", "refractive index": "a mean over directions, with 1.66 along a, 1.7 across it in the plane of a and b, and 1.69 normal to that of the calculated P2_1/c cell"}, "vCPU_hours": 15, "longest_run": "HSE06 DFPT permittivity and Born charges with their ground state (44 atoms, 12 k-points, spin-polarised): 27 min on 32 vCPUs (AMD EPYC)", "time_is_shared_with": ["r²SCAN, with HSE06's ε∞"]}, {"method": "HSE06", "program": "dft", "structure_from": "HSE06", "calculation": "the dielectric response", "magnetic_order_of_its_ground_state": "antiferromagnetic, undecided", "qualified_as": {"refractive index": "of the electrons alone, at long wavelengths", "birefringence": "of the electrons alone, at long wavelengths; in size"}, "values": {"static permittivity": 7.8, "electronic permittivity": 2.79, "refractive index": 1.67, "birefringence": 0.0582}, "details": {"static permittivity": "a mean over directions, with 7.44 along a, 7.8 across it in the plane of a and b, and 8.16 normal to that of the calculated P2_1/c cell", "electronic permittivity": "a mean over directions, with 2.71 along a, 2.86 across it in the plane of a and b, and 2.81 normal to that of the calculated P2_1/c cell", "refractive index": "a mean over directions, with 1.64 along a, 1.69 across it in the plane of a and b, and 1.68 normal to that of the calculated P2_1/c cell"}, "vCPU_hours": 249, "longest_run": "HSE06 DFPT Γ-point phonons with their ground state (44 atoms, 8 k-points, spin-polarised): 7.1 h on 32 vCPUs (AMD EPYC)"}, {"method": "HSE06", "program": "dft", "structure_from": "r²SCAN+rVV10", "calculation": "the dielectric response", "magnetic_order_of_its_ground_state": "antiferromagnetic", "qualified_as": {"electronic permittivity": "on the structure from r²SCAN+rVV10", "refractive index": "on the structure from r²SCAN+rVV10, of the electrons alone, at long wavelengths", "birefringence": "on the structure from r²SCAN+rVV10, of the electrons alone, at long wavelengths; in size"}, "values": {"electronic permittivity": 2.86, "refractive index": 1.69, "birefringence": 0.0586}, "details": {"electronic permittivity": "a mean over directions, with 2.77 along a, 2.93 across it in the plane of a and b, and 2.88 normal to that of the calculated P2_1/c cell", "refractive index": "a mean over directions, with 1.66 along a, 1.71 across it in the plane of a and b, and 1.7 normal to that of the calculated P2_1/c cell"}, "vCPU_hours": 13, "longest_run": "HSE06 DFPT permittivity and Born charges with their ground state (44 atoms, 12 k-points, spin-polarised): 25 min on 32 vCPUs (AMD EPYC)", "time_is_shared_with": ["r²SCAN+rVV10, with HSE06's ε∞"]}, {"method": "HSE06", "program": "dft", "structure_from": "r²SCAN+D3", "calculation": "the dielectric response", "magnetic_order_of_its_ground_state": "antiferromagnetic", "qualified_as": {"electronic permittivity": "on the structure from r²SCAN+D3", "refractive index": "on the structure from r²SCAN+D3, of the electrons alone, at long wavelengths", "birefringence": "on the structure from r²SCAN+D3, of the electrons alone, at long wavelengths; in size"}, "values": {"electronic permittivity": 2.85, "refractive index": 1.69, "birefringence": 0.0585}, "details": {"electronic permittivity": "a mean over directions, with 2.77 along a, 2.92 across it in the plane of a and b, and 2.87 normal to that of the calculated P2_1/c cell", "refractive index": "a mean over directions, with 1.66 along a, 1.71 across it in the plane of a and b, and 1.7 normal to that of the calculated P2_1/c cell"}, "vCPU_hours": 17, "longest_run": "HSE06 DFPT permittivity and Born charges with their ground state (44 atoms, 12 k-points, spin-polarised): 30 min on 32 vCPUs (AMD EPYC)", "time_is_shared_with": ["r²SCAN+D3, with HSE06's ε∞"]}, {"method": "HSE06", "program": "dft", "structure_from": "r²SCAN+D4", "calculation": "the dielectric response", "magnetic_order_of_its_ground_state": "antiferromagnetic", "qualified_as": {"electronic permittivity": "on the structure from r²SCAN+D4", "refractive index": "on the structure from r²SCAN+D4, of the electrons alone, at long wavelengths", "birefringence": "on the structure from r²SCAN+D4, of the electrons alone, at long wavelengths; in size"}, "values": {"electronic permittivity": 2.85, "refractive index": 1.69, "birefringence": 0.0586}, "details": {"electronic permittivity": "a mean over directions, with 2.76 along a, 2.92 across it in the plane of a and b, and 2.87 normal to that of the calculated P2_1/c cell", "refractive index": "a mean over directions, with 1.66 along a, 1.71 across it in the plane of a and b, and 1.69 normal to that of the calculated P2_1/c cell"}, "vCPU_hours": 14, "longest_run": "HSE06 DFPT permittivity and Born charges with their ground state (44 atoms, 12 k-points, spin-polarised): 25 min on 32 vCPUs (AMD EPYC)", "time_is_shared_with": ["r²SCAN+D4, with HSE06's ε∞"]}, {"method": "HSE06", "program": "dft", "structure_from": "r²SCAN+U", "calculation": "the dielectric response", "magnetic_order_of_its_ground_state": "antiferromagnetic, undecided", "qualified_as": {"electronic permittivity": "on the structure from r²SCAN+U", "refractive index": "on the structure from r²SCAN+U, of the electrons alone, at long wavelengths", "birefringence": "on the structure from r²SCAN+U, of the electrons alone, at long wavelengths; in size"}, "values": {"electronic permittivity": 2.83, "refractive index": 1.68, "birefringence": 0.0586}, "details": {"electronic permittivity": "a mean over directions, with 2.74 along a, 2.9 across it in the plane of a and b, and 2.85 normal to that of the calculated P2_1/c cell", "refractive index": "a mean over directions, with 1.66 along a, 1.7 across it in the plane of a and b, and 1.69 normal to that of the calculated P2_1/c cell"}, "vCPU_hours": 39, "longest_run": "HSE06 DFPT permittivity and Born charges with their ground state (44 atoms, 12 k-points, spin-polarised): 65 min on 32 vCPUs (Intel Xeon)", "time_is_shared_with": ["r²SCAN+U, with HSE06's ε∞"]}, {"method": "HSE06+D3", "program": "dft", "structure_from": "HSE06+D3", "calculation": "the dielectric response", "magnetic_order_of_its_ground_state": "antiferromagnetic, undecided", "qualified_as": {"refractive index": "of the electrons alone, at long wavelengths", "birefringence": "of the electrons alone, at long wavelengths; in size"}, "values": {"static permittivity": 7.47, "electronic permittivity": 2.85, "refractive index": 1.69, "birefringence": 0.058}, "details": {"static permittivity": "a mean over directions, with 7.16 along a, 7.67 across it in the plane of a and b, and 7.57 normal to that of the calculated P2_1/c cell", "electronic permittivity": "a mean over directions, with 2.76 along a, 2.91 across it in the plane of a and b, and 2.86 normal to that of the calculated P2_1/c cell", "refractive index": "a mean over directions, with 1.66 along a, 1.71 across it in the plane of a and b, and 1.69 normal to that of the calculated P2_1/c cell"}, "vCPU_hours": 177, "longest_run": "HSE06+D3 DFPT Γ-point phonons with their ground state (44 atoms, 8 k-points, spin-polarised): 4.8 h on 32 vCPUs (AMD EPYC)"}, {"method": "HSEsol", "program": "dft", "structure_from": "HSEsol", "calculation": "the dielectric response", "magnetic_order_of_its_ground_state": "antiferromagnetic, undecided", "qualified_as": {"refractive index": "of the electrons alone, at long wavelengths", "birefringence": "of the electrons alone, at long wavelengths; in size"}, "values": {"static permittivity": 7.56, "electronic permittivity": 2.85, "refractive index": 1.69, "birefringence": 0.0581}, "details": {"static permittivity": "a mean over directions, with 7.22 along a, 7.64 across it in the plane of a and b, and 7.84 normal to that of the calculated P2_1/c cell", "electronic permittivity": "a mean over directions, with 2.76 along a, 2.92 across it in the plane of a and b, and 2.87 normal to that of the calculated P2_1/c cell", "refractive index": "a mean over directions, with 1.66 along a, 1.71 across it in the plane of a and b, and 1.69 normal to that of the calculated P2_1/c cell"}, "vCPU_hours": 325, "longest_run": "HSEsol DFPT Γ-point phonons with their ground state (44 atoms, 18 k-points, spin-polarised): 9.5 h on 32 vCPUs (AMD EPYC)"}, {"method": "PBE0", "program": "dft", "structure_from": "PBE0", "calculation": "the dielectric response", "magnetic_order_of_its_ground_state": "antiferromagnetic, undecided", "qualified_as": {"refractive index": "of the electrons alone, at long wavelengths", "birefringence": "of the electrons alone, at long wavelengths; in size"}, "values": {"static permittivity": 7.76, "electronic permittivity": 2.79, "refractive index": 1.67, "birefringence": 0.0568}, "details": {"static permittivity": "a mean over directions, with 7.4 along a, 7.76 across it in the plane of a and b, and 8.12 normal to that of the calculated P2_1/c cell", "electronic permittivity": "a mean over directions, with 2.7 along a, 2.85 across it in the plane of a and b, and 2.81 normal to that of the calculated P2_1/c cell", "refractive index": "a mean over directions, with 1.64 along a, 1.69 across it in the plane of a and b, and 1.68 normal to that of the calculated P2_1/c cell"}, "vCPU_hours": 208, "longest_run": "PBE0 DFPT Γ-point phonons with their ground state (44 atoms, 8 k-points, spin-polarised): 5.8 h on 32 vCPUs (AMD EPYC)"}]}, "without_a_value": [{"methods": ["the dielectric response, on r²SCANh"], "why": "It ran, and gave no value of this that we count. Its report says: A magnet's response isn't set up here in r²SCANh."}, {"methods": ["the dielectric response, on r²SCAN0"], "why": "It ran, and gave no value of this that we count. Its report says: A magnet's response isn't set up here in r²SCAN0."}]}